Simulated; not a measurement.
{"title": "The resistivity that dilute N adds to NbSi2", "method": "Plane-wave PAW DFT in our DFT code, at 570 eV with a Fermi–Dirac smearing of 0.1 eV. In a small cell of 72 sites, r²SCAN relaxed each defect from one or more shaken starts with no symmetry, and the lowest end was searched for lower electronic and magnetic states in each functional but LAK, which is run without spin, and only where r²SCAN finds no moment. A moment that gains under 0.01 eV is dropped. That form, and up to two within 0.2 eV of it, were then relaxed with their symmetry held in a large cell of 243 sites at the crystal's own lattice, which chose between them. The resistivity is that of a lone defect in the infinite metal, to all orders in the large cell's self-consistent potential (on 3×3×3 k-points), and is averaged over its equivalent sites and orientations. One at.% is one defect for each 100 of the crystal's atoms. At the Si site, a separate search in that small cell began with the guest in holes beside the empty site, or in the place of an unlike neighbour that had moved onto it. A few of its lowest new ends were further starts, and were ranked in the large cell too. One is taken if it's lower by about 0.02 eV or more. PBEsol, RPBE and LAK take the same structure, scaled to their own volume of the crystal. It's the cold, dilute limit, with no phonons, clusters or Kondo effect, and with no spin–orbit coupling unless that is named.", "our tests": "In our r²SCAN tests on about ten symmetric defects in six good metals, a denser mesh or a smearing of 0.04 eV changed the resistivity by at most 2%, and a cell of half the size by at most 4% (or 5% for one very weak scatterer). On 28 impurities' places, about twice as many fresh starts of the same kinds found nothing lower by more than about 0.01 eV, but other kinds of start often did. The functionals' spread is no bound on the error. Every guest between the sites also had a separate search, which began with it in a host atom's place. That found a lower form for about one in twelve, all in compounds, and their records give that form or tell of it. About half of all the guests between the sites also had a wider search in VASP, which led to a form lower than ours for about 4% of them, so some of the rest probably have one too. Where H, B, C, N, O, F, P, S, Cl or Ar stands for a host atom, it was also searched from farther off that site. That found a lower form or pair at about one site in five, as their records say. Other guests had that search only in a few roomy hosts. About 600 of the searched sites also had a wider search in VASP, which led to a still lower form or pair at about 4% of them, so some of the rest probably have one too.", "lab check": "This method passed its lab check on elemental metals. The main method differed from the measured residual resistivities of 67 solutes and vacancies, in 12 elemental metals, by 30% on average, where our limit for passing is 35%. The 6 vacancies were off by a factor of 1.6 on average (5 too high), and the 12 solutes in cobalt by a factor of 1.6 on average (11 too low). The worst was a magnetic solute, too low by a factor of 4.9 in r²SCAN, but within a quarter in three other functionals. The main method differed from 6 less certain values, among them Ru's only two, by a factor of 2.3 on average. We found no measurement for Rh, Ir or a compound.", "host": {"formula": "NbSi2", "structure": "C40", "space group": "P6_222 (180)", "a, b and c in r²SCAN, Å": [4.793, 4.793, 6.585]}, "defects": [{"defect": "N between the sites", "the added resistivity in the dilute limit, in µΩ·cm per at.%, as a mean over directions": {"r²SCAN": 49.8, "PBEsol": 48.6, "RPBE": 49.2, "LAK": 49.5}, "the methods' range, as % of their mean": 2, "that resistivity along each axis, in r²SCAN": {"a": 56.9, "c": 35.5}, "that resistivity from the small cell, in r²SCAN": {"relaxed": 49.4}, "the relaxed defect, in r²SCAN": {"nearest atoms' distances from it, Å (and those of their sites in the perfect crystal)": ["2 Si at 1.73 (1.47)", "1 Nb at 2.02 (1.82)"], "largest move of a host atom, Å": 0.32, "swelling of the crystal at a fixed number of sites, Å³, from the stress": 10.0, "Bader charge, e": -2.21, "host atoms' median Bader charges, e": {"Nb": 0.9, "Si": -0.45}}, "search": {"starts": 11, "of which ended in this form": 1, "next lowest ends, in r²SCAN": [{"eV higher, in the small cell": 0.61, "nearest atoms": {"Si": 2}, "shortest distance, Å": 1.68}, {"eV higher, in the small cell": 0.73, "nearest atoms": {"Si": 3}, "shortest distance, Å": 1.72}, {"eV higher, in the small cell": 0.83, "nearest atoms": {"Si": 2, "Nb": 2}, "shortest distance, Å": 1.78}]}}, {"defect": "N bound to a vacancy on the Nb site", "the added resistivity in the dilute limit, in µΩ·cm per at.%, as a mean over directions": {"r²SCAN": 68.5, "PBEsol": 68.8, "RPBE": 68.3, "LAK": 67.5}, "the methods' range, as % of their mean": 2, "that resistivity along each axis, in r²SCAN": {"a": 85.7, "c": 34.3}, "that resistivity from the small cell, in r²SCAN": {"relaxed": 68.4, "with the host's atoms left on their sites": 67.7}, "the relaxed defect, in r²SCAN": {"nearest atoms' distances from it, Å (and those of their sites in the perfect crystal)": ["2 Si at 1.72 (1.61)"], "largest move of a host atom, Å": 0.17, "distance from the site's middle, Å": 1.44, "swelling of the crystal at a fixed number of sites, Å³, from the stress": 0.9, "Bader charge, e": -2.12, "host atoms' median Bader charges, e": {"Nb": 0.9, "Si": -0.45}}, "search": {"starts": 11, "of which ended in this form": 1, "next lowest ends, in r²SCAN": [{"eV higher, in the large cell": 0.24, "nearest atoms": {"Si": 4}, "shortest distance, Å": 1.83}, {"eV higher, in the small cell": 0.29, "nearest atoms": {"Si": 3}, "shortest distance, Å": 1.8}, {"eV higher, in the small cell": 0.61, "nearest atoms": {"Si": 3}, "shortest distance, Å": 1.8}]}}, {"defect": "N bound to a vacancy on the Si site", "the added resistivity in the dilute limit, in µΩ·cm per at.%, as a mean over directions": {"r²SCAN": 73.6, "PBEsol": 67.9, "RPBE": 70.7, "LAK": 74.7}, "the methods' range, as % of their mean": 9, "that resistivity along each axis, in r²SCAN": {"a": 76.8, "c": 67.3}, "that resistivity from the small cell, in r²SCAN": {"relaxed": 73.2, "with the host's atoms left on their sites": 70.2}, "the relaxed defect, in r²SCAN": {"nearest atoms' distances from it, Å (and those of their sites in the perfect crystal)": ["1 Si at 1.78 (1.64)", "1 Nb at 2.00 (1.97)"], "largest move of a host atom, Å": 0.2, "distance from the site's middle, Å": 1.23, "swelling of the crystal at a fixed number of sites, Å³, from the stress": 1.7, "Bader charge, e": -1.76, "host atoms' median Bader charges, e": {"Nb": 0.9, "Si": -0.45}}, "search": {"starts": 8, "of which ended in this form": 1, "next lowest ends, in r²SCAN": [{"eV higher, in the large cell": 0.31, "nearest atoms": {"Si": 2, "Nb": 2}, "shortest distance, Å": 1.98}, {"eV higher, in the large cell": 0.39, "nearest atoms": {"Nb": 5, "Si": 4}, "shortest distance, Å": 2.34}, {"eV higher, in the small cell": 2.01, "nearest atoms": {"Si": 1, "Nb": 2}, "shortest distance, Å": 1.76}]}}], "where it sits": {"about": "Each place's energy over the lowest one's, in eV, with any host atom that it replaces returned to the crystal. Vibrations are left out, and this doesn't say how much dissolves. The energies depend on the host's chemical potentials, and are given at the two outer bounds, where one of its own point defects costs nothing. A compound that forms a second phase first can stop an eV or more short of either. A functional is left out if those defects lack it, or if in it they would form by themselves. A place that is lowest at both bounds is lowest at any composition, and otherwise these don't settle it.", "at the bound that is rich in Nb": {"between the sites": {"r²SCAN": 0.0, "PBEsol": 0.0, "RPBE": 0.09}, "bound to a vacancy on the Nb site": {"r²SCAN": 3.74, "PBEsol": 3.8, "RPBE": 3.51}, "bound to a vacancy on the Si site": {"r²SCAN": 0.05, "PBEsol": 0.02, "RPBE": 0.0}}, "at the bound that is rich in Si": {"between the sites": {"r²SCAN": 0.8, "PBEsol": 0.56, "RPBE": 0.78}, "bound to a vacancy on the Nb site": {"r²SCAN": 0.0, "PBEsol": 0.0, "RPBE": 0.0}, "bound to a vacancy on the Si site": {"r²SCAN": 3.12, "PBEsol": 2.77, "RPBE": 2.78}}, "halfway between those": {"between the sites": {"r²SCAN": 0.0, "PBEsol": 0.0, "RPBE": 0.0}, "bound to a vacancy on the Nb site": {"r²SCAN": 1.47, "PBEsol": 1.62, "RPBE": 1.32}, "bound to a vacancy on the Si site": {"r²SCAN": 1.19, "PBEsol": 1.12, "RPBE": 0.96}}}, "series": ["The resistivity of N between the sites in conductors for wiring", "The resistivity of foreign atoms between the sites of NbSi2", "The resistivity of N in place of an atom in conductors for wiring", "The resistivity of foreign atoms on the Nb site of NbSi2", "The resistivity of foreign atoms on the Si site of NbSi2"], "structures, in r²SCAN": {"crystal": {"primitive vectors, Å": [[4.7934, 0.0, 0.0], [-2.3967, 4.1512, 0.0], [0.0, 0.0, 6.585]], "atoms, Å": ["Nb -1.1984 2.0756 1.0975", "Nb 1.1984 2.0756 5.4875", "Nb 2.3967 0 3.2925", "Si 2.3967 2.8337 3.2925", "Si -1.2557 3.4925 5.4875", "Si 1.2557 3.4925 1.0975", "Si 0 1.3176 3.2925", "Si 3.6524 0.6588 5.4875", "Si 1.141 0.6588 1.0975"], "supercell, in primitive vectors": [[3, 0, 0], [0, 3, 0], [0, 0, 3]]}, "N between the sites": {"place in the crystal, Å": [-1.198, 2.076, 5.863], "nearest atoms, from there": ["N 0 0 0", "Si -0.198 1.606 -0.599", "Si 0.198 -1.606 -0.599", "Nb 0 0 2.025", "Nb 2.322 -0.009 -0.388", "Nb -2.322 0.009 -0.388", "Si 1.249 -0.746 -2.672", "Si -1.249 0.746 -2.672", "Si -0.072 2.737 1.836", "Si 0.072 -2.737 1.836", "Si 2.331 -1.436 1.845", "Si -2.331 1.436 1.845", "Si 2.459 1.43 1.841", "Si -2.459 -1.43 1.841", "Nb 1.208 2.097 -2.63", "Nb -1.208 -2.097 -2.63", "Si 2.392 -2.751 -0.359", "Si -2.392 2.751 -0.359", "Si 2.419 2.73 -0.372", "Si -2.419 -2.73 -0.372", "Nb -0.002 4.164 -0.362", "Nb 0.002 -4.164 -0.362", "Si 1.223 -0.786 4.093", "Si -1.223 0.786 4.093", "Si -1.205 3.43 -2.587", "Si 1.205 -3.43 -2.587"]}, "N bound to a vacancy on the Nb site": {"place in the crystal, Å": [-1.198, 2.076, 1.097], "nearest atoms, from there": ["N 0 0 -1.44", "Si 1.109 -0.65 2.095", "Si -1.109 0.65 2.095", "Si 2.313 -1.414 0.016", "Si -2.313 1.414 0.016", "Si -0.128 1.496 -2.281", "Si 0.128 -1.496 -2.281", "Si -0.088 2.732 0.071", "Si 0.088 -2.732 0.071", "Si 2.496 1.428 0.024", "Si -2.496 -1.428 0.024", "Nb 2.373 -0.009 -2.206", "Nb -2.373 0.009 -2.206", "Nb 1.209 2.082 2.211", "Nb -1.209 -2.082 2.211", "Si 2.362 -2.74 -2.187", "Si -2.362 2.74 -2.187", "Si -1.207 3.405 2.215", "Si 1.207 -3.405 2.215", "Si 2.433 2.717 -2.179", "Si -2.433 -2.717 -2.179", "Si 3.596 0.752 2.199", "Si -3.596 -0.752 2.199", "Si -0.072 1.406 4.372", "Si 0.072 -1.406 4.372"]}, "N bound to a vacancy on the Si site": {"place of the site that lost its atom, Å": [2.397, 2.834, 3.292], "nearest atoms, from there": ["N -1.034 -0.633 0.231", "Si 1.163 0.663 2.181", "Nb -2.323 1.196 -0.017", "Si 0.022 2.615 0.012", "Nb -1.183 -0.74 2.224", "Nb 1.196 -0.758 -2.238", "Si -1.145 0.68 -2.29", "Nb -0.05 -2.699 -0.016", "Si 2.337 -1.406 0.011", "Nb 2.438 1.336 0.01", "Si -2.467 -1.627 -0.147", "Si 1.109 1.931 -2.138", "Si -1.117 1.981 2.193", "Si 1.274 -2.162 2.203", "Si -1.243 -2.199 -2.289", "Nb -1.198 3.4 -2.194", "Nb 1.206 3.417 2.211", "Si 1.249 -3.482 -2.184", "Si -3.639 0.656 2.2", "Nb 3.618 -0.757 2.212", "Si -1.246 -3.487 2.204", "Si 3.658 0.665 -2.195", "Nb -3.617 -0.765 -2.249", "Si 1.136 0.656 -4.401", "Si -1.138 0.664 4.419", "Nb 1.197 -0.761 4.409"]}}, "run_times": ["r²SCAN relaxation of the perfect crystal in our DFT code (9 atoms): 15 s on 8 vCPUs (AMD EPYC).", "r²SCAN relaxations from several starts, without symmetry, in our DFT code, 4 runs (72 to 73 atoms): 328 to 5,542 s each on 16 vCPUs (AMD EPYC, Intel Xeon, Intel Xeon 6975P-C).", "r²SCAN search for lower electronic states in our DFT code, 3 runs (72 to 73 atoms): 416 to 844 s each on 16 vCPUs (AMD EPYC, Intel Xeon Platinum 8488C).", "PBEsol stresses of the perfect crystal, for its volume, in our DFT code (9 atoms): 25 s on 8 vCPUs (AMD EPYC).", "PBEsol search for lower electronic states in our DFT code, 3 runs (72 to 73 atoms): 122 to 339 s each on 16 vCPUs (AMD EPYC, AMD EPYC 9R45).", "RPBE stresses of the perfect crystal, for its volume, in our DFT code (9 atoms): 24 s on 8 vCPUs (AMD EPYC).", "RPBE search for lower electronic states in our DFT code, 3 runs (72 to 73 atoms): 275 to 339 s each on 16 vCPUs (Intel Xeon, Intel Xeon 6975P-C).", "r²SCAN relaxation in our DFT code (244 atoms): 830 s on 16 vCPUs (Intel Xeon 6975P-C).", "r²SCAN residual resistivity in our DFT code, 8 runs (72 to 244 atoms): 139 to 1,172 s each on 16 vCPUs (AMD EPYC, AMD EPYC 9R45, Intel Xeon, Intel Xeon 6975P-C).", "PBEsol residual resistivity in our DFT code, 3 runs (243 to 244 atoms): 602 to 1,545 s each on 16 vCPUs (AMD EPYC, Intel Xeon).", "RPBE residual resistivity in our DFT code, 3 runs (243 to 244 atoms): 561 to 1,067 s each on 16 vCPUs (AMD EPYC, Intel Xeon 6975P-C).", "LAK stresses of the perfect crystal, for its volume, in our DFT code (9 atoms): 34 s on 8 vCPUs (AMD EPYC).", "LAK residual resistivity in our DFT code, in which at least one calculation stopped for want of memory, 3 runs: 300 to 744 s each on 16 vCPUs (AMD EPYC, AMD EPYC 9755, Intel Xeon).", "LAK residual resistivity in our DFT code, 3 runs (243 to 244 atoms): 33 to 44 s each on one H100.", "r²SCAN single point on the perfect supercell in our DFT code, 2 runs (72 to 243 atoms): 20 to 67 s each on 16 vCPUs (AMD EPYC).", "PBEsol single point on the perfect supercell in our DFT code (243 atoms): 39 s on 16 vCPUs (AMD EPYC).", "RPBE single point on the perfect supercell in our DFT code (243 atoms): 44 s on 16 vCPUs (AMD EPYC).", "r²SCAN stresses of the perfect crystal, for its volume, in our DFT code (9 atoms): 30 s on 8 vCPUs (AMD EPYC).", "r²SCAN relaxation in our DFT code, in which at least one calculation stopped for want of memory, 5 runs: 275 to 1,143 s each on 16 vCPUs (AMD EPYC, Intel Xeon).", "r²SCAN relaxation in our DFT code, 5 runs (243 atoms): 29 to 40 s each on one H100."]}